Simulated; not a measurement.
{"formula": "Lu6RuO12", "space_group": "R-3", "property": "electric field gradients and quadrupole couplings", "method": {"name": "r²SCAN", "program": "dft", "known_error": "In our tests on 74 crystals, none a known magnet or with a U, 83 quadrupole couplings lay typically 10% from the measured ones, but small ones can be far off, and in four salts with nearly degenerate d orbitals Fe's Mössbauer splittings were mostly 1.6 to 3 times too large."}, "notes": ["The gradients are for atoms at rest. Vzz is the tensor's principal value of largest size. A coupling is the size of eQVzz/h, for the isotope's tabulated quadrupole moment Q (Stone, IAEA, INDC(NDS)-0833, 2021). A site's number counts its element's sites in the structure's order.", "Spin–orbit coupling is left out, which can move the gradients at and beside Lu. In our tests it moved some heavy elements' by next to nothing, and Bi's in Bi₂Se₃ by over half.", "The gradients are those of the magnetic state, whose order, uneven filling of the orbitals or slight distortion can give a site a gradient or an asymmetry that the structure's symmetry forbids. Where it makes a site's atoms differ, the largest is given. An NQR line leaves out the hyperfine field of that order, which would split it.", "The remaining notes are on the crystal's structure and ground state.", "Without a U, r²SCAN can turn an insulating oxide or halide with moments into a metal.", "r²SCAN can give a metal moments that are too large, or that the real one lacks, and can choose the wrong order."], "caution": "Some of these results are doubtful; see the notes after them.", "values": {"sites": {"Lu": {"Vzz_1e21_V_per_m2": -25.7, "asymmetry": 0.37, "isotope": "175Lu", "quadrupole_coupling_size_MHz": 2171, "highest_NQR_line_MHz": 459}, "Ru": {"Vzz_1e21_V_per_m2": 1.56, "asymmetry": 0.0, "isotope": "101Ru", "quadrupole_coupling_size_MHz": 17.4, "highest_NQR_line_MHz": 5.21}, "O1": {"Vzz_1e21_V_per_m2": 2.08, "asymmetry": 0.81, "Vzz_axis": "at 87° to its shortest bond (to Lu)", "isotope": "17O", "quadrupole_coupling_size_MHz": 1.29, "highest_NQR_line_MHz": 0.351}, "O2": {"Vzz_1e21_V_per_m2": 5.04, "asymmetry": 0.18, "Vzz_axis": "towards a neighbouring Ru", "isotope": "17O", "quadrupole_coupling_size_MHz": 3.12, "highest_NQR_line_MHz": 0.93}}}, "structure": {"cell": {"a": 9.555, "c": 9.088}, "sites": [["Lu", "18f", 0.0436, 0.2567, 0.6453], ["Ru", "3a", 0, 0, 0], ["O", "18f", 0.0326, 0.2217, 0.3992], ["O", "18f", 0.0392, 0.1895, 0.8875]], "relaxed_in": "r²SCAN", "starting_structure": "a guess, made by putting other elements into another crystal's structure, and relaxing or resizing it with learned potentials"}, "ground_state": {"method": "r²SCAN", "program": "dft", "energy_above_hull_meV_per_atom": 3, "magnetic_order": "ferromagnetic"}, "notes_on_the_results": {"notes": ["By Löwdin's projections, O1's p orbital along the axis of Vzz holds 1.64 electrons, and the two across it 1.67 each on average; O2's p orbital along the axis of Vzz holds 1.56 electrons, and the two across it 1.68 each on average. These counts move charge from anions to cations, so they compare only between sites with like neighbours, and to about 0.03 electron. In our tests an imbalance of under 0.2 electron followed the gradient poorly.", "At Lu and Ru, a coarser mesh of k-points may change the gradient by up to a quarter, or by 0.04 × 10²¹ V/m² where it is small.", "Where the asymmetry is near 1, Vzz's sign and axis say little.", "The remaining notes are on the crystal's structure and ground state.", "The Ru ions lie on a symmetry axis and, by a rough count from the net moment, may have their d level partly filled. Uniform strains that split it led to no clearly lower state, but no run started from a Jahn–Teller distortion that alternates from ion to ion. So r²SCAN could have missed a gap that needs such a distortion, or an order of the orbitals or charges.", "The ground state's Fermi level lies about 0.1 eV below a gap of about 1.1 eV, with 1 hole between them for every 19 atoms.", "The ground state leaves out spin–orbit coupling, which is strong on Ru, and can change or remove the moments, and with them the order and any gap."]}, "run_times": {"this_property": ["r²SCAN single point with electric field gradients, 2 runs (19 atoms, spin-polarised): 53 s (432 k-points) and 1.9 min (10×10×10 k-mesh) on 16 vCPUs (AMD EPYC).", "r²SCAN single point (19 atoms, 8×8×8 k-mesh, spin-polarised): 1.7 min on 16 vCPUs (AMD EPYC).", "Together these used 73 vCPU-minutes."]}}